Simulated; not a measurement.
{"formula": "Rb3SrHg2F9", "space_group": "P-3m1", "property": "refractive index and optical absorption", "method": {"name": "r²SCAN by independent particles, moved to HSE06's gap, without excitons, local fields, phonons or spin–orbit coupling", "program": "dft", "known_error": "In our tests on 54 crystals with direct gaps over 1.2 eV, it missed the refractive index measured below the gap by 3% on average, while Abbe numbers were about a quarter too high, and absorption near the edge was often only half the measured."}, "notes": ["If p, d or f levels of Hg form a band edge, spin–orbit coupling mixes them, which can brighten a weak or forbidden transition, though not one that parity forbids, and can shrink the spread between polarisations.", "The onsets share the error of HSE06's gap. In our tests on 150 semiconductors to which it gave 1 to 4 eV, HSE06 missed the measured gap by 0.3 eV on average, and was up to about 1 eV too narrow in ionic ones.", "The remaining notes are on the crystal's structure and ground state.", "The gap of a halide in r²SCAN is typically 25 to 35% too narrow, by our tests.", "With spin–orbit coupling a gap in r²SCAN is usually too narrow, so it needn't be nearer the real one than the gap without."], "caution": "Some of these results are doubtful; see the notes after them.", "values": {"refractive_index_at_long_wavelengths": 1.53, "electronic_permittivity": 2.33, "refractive_index_at_589_nm": 1.54, "birefringence_at_long_wavelengths": 0.002, "birefringence_at_589_nm": 0.003, "abbe_number": 42, "onset_of_direct_absorption_at_1_per_μm_eV": 4.25, "onset_above_band_gap_eV": 0.3, "onset_of_direct_absorption_at_10_per_μm_eV": 5.99, "direct_absorption_at_589_nm_per_μm": 0, "efficiency_of_an_ideal_solar_cell_0.5_μm_thick_by_direct_absorption_percent": 0.0}, "structure": {"cell": {"a": 6.454, "c": 8.141}, "sites": [["Rb", "1a", 0, 0, 0], ["Rb", "2d", "1/3", "2/3", 0.2865], ["Sr", "1b", 0, 0, 0.5], ["Hg", "2d", "1/3", "2/3", 0.8325], ["F", "3e", 0.5, 0, 0], ["F", "6i", 0.1637, 0.8363, 0.6823]], "relaxed_in": "r²SCAN", "starting_structure": "a calculated one from the Alexandria database"}, "ground_state": {"method": "r²SCAN", "program": "dft", "energy_above_hull_meV_per_atom": 36, "magnetic_order": "none"}, "notes_on_the_results": {"notes": ["Every transition is moved up by 1.26 eV, which makes the least direct gap 3.94 eV, as in HSE06. That is also its band gap.", "The transition across r²SCAN's least direct gap, at Γ, is weak: its Kane energy 2|p|²/m is 0.21 eV, as a mean over polarisations (0.32 across c and 0.00 along c). That is summed over the 2 transitions within about 0.03 eV of the lowest. The first transition at that point whose mean Kane energy is 1 eV or more lies 2.05 eV higher.", "Direct absorption that is under 1 per μm, but can still matter in a thick piece, begins at the least direct gap of 3.94 eV.", "Some polarisation reaches 1 per μm at 4.13 eV, and at 5.34 eV all of them do, a spread of 1.21 eV. By axis, it is first reached at 4.13 eV across c and 5.34 eV along c.", "Up to 11 eV, the mean ε₂, smoothed by 0.1 eV, has peaks of 1.5 at 6.5 eV, 1.6 at 7.3 eV and 0.83 at 10.5 eV.", "Spin–orbit coupling, which is left out, narrows the least direct gap by 0.12 eV, and may move the onsets by as much."]}, "run_times": {"this_property": ["HSE06 single point with band energies (15 atoms, 36 k-points, bands at 4 k-points): 42 s on 16 vCPUs (Intel Xeon).", "r²SCAN single point with independent-particle optics (15 atoms, 72 k-points, 133 bands, k·p interpolation between the k-points): 95 s on 4 vCPUs (Intel Xeon).", "r²SCAN single point with independent-particle optics (15 atoms, 72 k-points, 1 k-point for the optics, 33 empty bands): 20 s on 4 vCPUs (Intel Xeon).", "Together these used 19 vCPU-minutes."]}}